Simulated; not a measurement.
{"formula": "NaDyNiWO6", "space_group": "P2_1", "property": "surface energy and band edges", "of": {"face": "(1 0 0)", "termination": "O, with O at 0.50 Å, O at 1.09 Å and Dy at 1.43 Å beneath it as cut"}, "method": {"name": "r²SCAN+U (U = 2.4 eV on Ni and 3 eV on W) on a slab, with HSE06 for the band edges that are marked so", "program": "our DFT code", "known_error": "Magnets with a gap are untested, and on ten faces of other crystals ionisation energies were on average 0.8 eV too low in r²SCAN and 0.4 eV off in HSE06, and up to 1.7 and 1.1 too low. No slab in those tests had a U."}, "notes": ["The slab was started in the crystal's magnetic order, and no other was tried at the face.", "The band edges are the crystal's own, and leave out the face's states in the gap.", "The moments are sizes, for each element's outermost atoms, however deep those lie. Each is within a sphere whose radius is about 0.4 of its atom's shortest bond, so a change in that bond at the face changes the value by that alone.", "The cut isn't flat, but goes round some atoms.", "With a U, the d or f electrons at a face may have several states, and no other was sought.", "The band edges leave out the 4f levels of Dy, which may really lie in the gap and set the ionisation energy or the affinity.", "The slab is bare and stoichiometric. A learned potential (PET-OMat) chose its cut and starting positions, from which r²SCAN+U relaxed it, with its middle held. A reconstruction may have been missed.", "The remaining notes are on the crystal's structure and ground state.", "Dy is calculated as trivalent, with its 4f electrons held in the core, so their moment and levels are left out. Its PAW file is pslibrary's, regenerated with an added f projector that was set by agreement with VASP.", "In our tests on oxides of divalent Mn or Ni, the gap in r²SCAN with a U was mostly too narrow, by up to 1.8 eV.", "With spin–orbit coupling a gap in r²SCAN+U is usually too narrow, so it needn't be nearer the real one than the gap without.", "The ground state's values with spin–orbit coupling are our DFT code's without it, plus the changes that VASP finds in r²SCAN+U, since our DFT code can't add it with our PAW files that hold 4f electrons in the core.", "r²SCAN+U can choose the wrong magnetic order, or give one to a crystal that really has none."], "caution": "Some of these results are doubtful; see the notes after them.", "structure": {"cell": {"a": 5.314, "b": 5.496, "c": 7.741, "beta": 90.12}, "sites": [["Na", "2a", 0.2459, 0, 0.0015], ["Dy", "2a", 0.2653, 0.1027, 0.5007], ["Ni", "2a", 0.25, 0.5434, 0.7502], ["W", "2a", 0.2395, 0.5385, 0.2342], ["O", "2a", 0.0544, 0.2189, 0.7792], ["O", "2a", 0.0746, 0.2384, 0.2166], ["O", "2a", 0.1454, 0.5049, 0.4953], ["O", "2a", 0.3293, 0.568, 0.0092], ["O", "2a", 0.4401, 0.8175, 0.3139], ["O", "2a", 0.466, 0.8428, 0.687]], "relaxed_in": "r²SCAN+U (U = 2.4 eV on Ni and 3 eV on W)", "starting_structure": "a calculated one from the Open Quantum Materials Database", "slab": {"atoms": 120, "thickness_A": 15.9, "surface_cell": {"a": 5.5, "b": 15.48, "gamma": 90.0}}}, "values": {"surface_energy_J_per_m2": 1.27, "ionisation_energy_eV": 6.47, "electron_affinity_eV": 2.99, "ionisation_energy_hse06_eV": 7.12, "electron_affinity_hse06_eV": 2.75, "gap_at_face_eV": 2.5, "filled_surface_states_above_valence_top_eV": 0.24, "empty_surface_states_below_conduction_bottom_eV": 0.74, "tensile_surface_stress_averaged_over_directions_N_per_m": 0.3, "outer_atoms_move_out_from_slab_middle_A": {"O": -0.13}, "moment_within_spheres_of_topmost_atoms_μB": {"Ni": 1.6}, "their_moment_within_spheres_in_the_crystal_μB": {"Ni": 1.7}}, "ground_state": {"method": "r²SCAN+U", "program": "our DFT code", "energy_above_hull_meV_per_atom": 2, "magnetic_order_without_4f_moments": "antiferromagnetic"}, "notes_on_the_results": {"notes": ["The surface stress isn't converged with thickness: a thinner slab gives -0.1 N/m.", "The cut breaks 9.4 Dy–O (2.29 to 2.43 Å), 9.4 Na–O (2.29 to 2.84 Å) and 9.4 Ni–O (2.07 to 2.12 Å) bonds per nm², for the two new faces together.", "The values leave out spin–orbit coupling, which takes the crystal's gap from 3.48 to 3.33 eV, and can move both band edges.", "The remaining notes are on the crystal's structure and ground state.", "The ground state's band edges weren't searched for again with spin–orbit coupling, so its gap with that may be too wide."]}, "run_times": {"this_property": ["The learned potential PET-OMat, first guess at the structure, which DFT may not use (40 atoms): 12 s on 4 vCPUs (AMD EPYC).", "The learned potential PET-OMat, screening and relaxations of candidate slabs, 4 runs: from 2.4 min (at most 96 atoms, 1 face) to 14 min (at most 200 atoms, 9 faces) on 16 vCPUs (AMD EPYC), summing to 25 min.", "Our DFT code, r²SCAN+U relaxation in a fixed cell, 7 runs (spin-polarised, cell with vacuum): from 1.8 min (80 atoms, 4 k-points, 7 steps) to 15 min (120 atoms, 16 k-points, 5 steps) on 16 vCPUs, summing to 30 min.", "Our DFT code, r²SCAN+U single point, 15 runs (spin-polarised): from 28 s (40 atoms, 40 k-points) to 28 min (120 atoms, 36 k-points, cell with vacuum) on 16 vCPUs, summing to 87 min.", "Our DFT code, r²SCAN+U single point with band energies, 5 runs (spin-polarised): from 14 s (40 atoms, 12 k-points, bands at 1 k-point) to 37 min (120 atoms, 36 k-points, bands at 14 k-points, cell with vacuum) on 16 vCPUs, summing to 48 min.", "Our DFT code, HSE06 single point with band energies (40 atoms, 12 k-points, bands at 2 k-points, spin-polarised): 15 min on 16 vCPUs (AMD EPYC).", "Our DFT code, HSE06 single point, 2 runs (80 atoms, spin-polarised, cell with vacuum): 98 min (3 k-points) and 1.8 h (6 k-points) on 32 vCPUs (Intel Xeon).", "Our DFT code, HSE06 single point, unfinished (80 atoms, 9 k-points, spin-polarised, cell with vacuum): 13 h on 32 vCPUs (Intel Xeon).", "Together these used 566 vCPU-hours.", "These runs were for 3 cuts of its faces together."]}}